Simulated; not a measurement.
{"material": "amorphous Ge₃₆S₆₄", "family": "selector and phase-change alloys", "design": {"base": "S", "second": "Ge", "second_percent": 36, "third": null, "third_percent": 0, "fourth": null, "fourth_percent": 0}, "nominal_atomic_percent": {"Ge": 36.0, "S": 64.0}, "method": "One cell of this glass, which learned potentials quenched from the melt and DFT then relaxed. One cell's values scatter about the glass's. The melts were cooled under a load, which was chosen to bring six trial glasses near their measured densities. So fast a quench leaves more disorder than a real glass has, and the composition may really crystallise or unmix. VASP then calculated the cells in r²SCAN+rVV10 at one k-point, without spin. A cell counts as relaxed if no force is over 0.15 eV/Å. A learned potential proposes how the ions follow a strain or a field, and directions in which it slides are pinned. That can leave one cell's modulus a fifth too high. The moduli are Voigt's averages, an upper bound. Neighbours are counted within 0.4 Å of the sum of their covalent radii but not across four-membered rings, and their means are over the atoms. The mean bond length averages each kind of bond's median. The formation energy is from the elements' crystals and molecules, whose runs had their own cutoff and k-meshes, with no correction. The electrons' responses are plain r²SCAN's. The spectrum is of independent electrons on a finer mesh, with the empty bands raised by HSE06's shift. Tauc's line is fitted where α is 100,000 to 400,000 per cm. The index is at 1550 nm, from that spectrum alone. The index leaves out the defects' absorption, below the Tauc gap or under 0.25 eV in r²SCAN. A nearly gapless cell's index can be a fifth from the others'.", "check_against_measurements": {"summary": "Against measurements on chalcogenide films and glasses, this method's mean error, and its root-mean-square error in a change, were: density 3% low and 4% (32 cases, and 1 with no value); Young's modulus 14% low and 20% (32 cases); index 7% high and 11% (18 cases); dielectric constant κ 4% high and 24% (8 cases, and 2 with no value); Tauc gap 22% low and 29% (27 cases). Over amorphous materials of all sorts, they were 1% high and 2% for 50 bond lengths, and 1% high and 13% for 53 coordination numbers. Between like materials the Tauc gap did no better than predicting no change. There were too few cases to judge dielectric constant κ. No formation energy or thermal conductivity was compared.", "properties": {"density": {"bar": "met", "least_change_taken_as_resolved": "10%"}, "Young's modulus": {"bar": "missed, with an error in a change of 20%, against a bar of 13% and 44% for predicting no change", "least_change_taken_as_resolved": "22%"}, "refractive index": {"bar": "missed, with an error in a change of 11%, against a bar of 3.5% and 22% for predicting no change", "least_change_taken_as_resolved": "13%"}, "mean bond length": {"bar": "missed, with an error in a change of 2.7% among films, against a bar of 2% and 22% for predicting no change", "least_change_taken_as_resolved": "4%"}, "mean coordination number": {"bar": "missed, with an error in a change of 13% (15% among films), against a bar of 10% and 69% for predicting no change", "least_change_taken_as_resolved": "17%"}}, "failed": {"Tauc gap, between like materials": "an error in a change of 29%, against a bar of 9% and 24% for predicting no change"}}, "atoms_in_the_cell": {"Ge": 36, "S": 64}, "density_g_per_cm3": 2.921, "youngs_modulus_gpa": 20.316, "mean_coordination": 2.68, "mean_bond_length_angstrom": 2.245, "formation_energy_ev_per_atom": -0.274, "bulk_modulus_gpa": 15.866, "shear_modulus_gpa": 7.895, "failures": [], "structure_from_the_learned_potential": {"cubic_cell_side_angstrom": 13.742, "positions_angstrom": {"Ge": [[2.776, 0.399, 5.729], [9.447, 12.9, 5.052], [7.494, 11.146, 0.072], [10.703, 7.71, 6.867], [11.008, 5.299, 4.659], [1.09, 1.379, 8.699], [13.428, 6.278, 1.591], [2.538, 9.699, 6.355], [5.411, 10.512, 8.783], [3.639, 3.209, 7.182], [3.146, 6.164, 2.031], [1.808, 0.098, 2.239], [7.901, 12.441, 3.137], [12.866, 5.384, 12.083], [9.912, 3.414, 10.894], [5.576, 11.139, 5.386], [12.592, 13.225, 3.739], [4.59, 4.712, 4.143], [0.108, 10.438, 8.959], [4.14, 11.483, 1.4], [10.695, 11.13, 12.035], [9.945, 1.08, 2.367], [12.078, 8.631, 12.957], [3.756, 1.847, 10.345], [11.912, 0.319, 10.026], [2.883, 8.323, 9.786], [4.922, 9.644, 12.12], [9.243, 4.713, 7.456], [6.589, 2.689, 12.032], [7.973, 3.281, 4.697], [12.844, 2.603, 2.542], [0.627, 2.33, 10.904], [8.425, 10.506, 7.167], [0.281, 8.075, 7.985], [8.013, 6.483, 12.48], [5.522, 4.941, 13.64]], "S": [[1.477, 11.352, 7.266], [7.305, 9.701, 5.409], [8.719, 2.229, 12.384], [12.922, 1.579, 4.49], [8.674, 6.793, 6.926], [4.844, 11.406, 10.701], [3.485, 9.678, 13.715], [4.137, 5.172, 6.25], [13.139, 0.07, 8.161], [1.711, 6.633, 9.063], [3.766, 10.146, 4.542], [0.718, 12.179, 3.349], [10.841, 12.113, 10.02], [10.208, 8.952, 11.772], [13.505, 4.288, 10.302], [8.071, 10.47, 2.135], [6.132, 3.157, 3.49], [11.536, 12.192, 5.376], [1.747, 9.98, 10.585], [4.15, 8.799, 7.863], [6.21, 4.884, 11.465], [1.454, 2.612, 6.832], [2.629, 13.018, 0.412], [12.981, 0.843, 11.884], [5.435, 2.728, 0.192], [10.744, 4.812, 12.495], [11.19, 4.063, 6.5], [4.708, 7.76, 10.906], [13.537, 7.489, 11.763], [3.632, 6.066, 13.612], [7.921, 0.516, 1.763], [4.772, 1.54, 6.413], [0.246, 4.694, 0.156], [10.683, 2.078, 9.31], [5.852, 1.164, 10.636], [13.003, 4.805, 3.44], [12.159, 6.797, 8.237], [10.88, 2.849, 1.477], [10.554, 9.862, 7.314], [8.985, 5.005, 9.646], [9.119, 12.391, 12.916], [5.777, 12.477, 13.73], [11.258, 13.087, 1.965], [9.611, 1.512, 4.642], [8.555, 12.756, 7.068], [7.591, 3.345, 6.863], [7.517, 9.822, 9.054], [7.278, 5.924, 0.821], [2.864, 0.152, 9.227], [9.049, 4.952, 3.668], [1.187, 8.019, 5.87], [5.168, 12.148, 7.327], [3.23, 1.096, 3.584], [3.774, 3.82, 9.299], [1.375, 7.564, 2.187], [2.826, 4.132, 2.882], [5.95, 12.89, 4.073], [4.873, 6.772, 3.299], [2.485, 2.351, 12.129], [11.612, 7.499, 1.157], [11.396, 7.473, 4.732], [7.083, 9.266, 12.649], [12.601, 10.787, 13.198], [0.566, 1.707, 1.193]]}}, "structure_relaxed_by_dft": {"cubic_cell_side_angstrom": 13.844, "positions_angstrom": {"Ge": [[2.796, 0.457, 5.607], [9.837, 12.753, 5.232], [7.589, 11.264, 0.25], [10.993, 7.769, 6.936], [10.912, 5.66, 4.46], [1.058, 1.315, 8.69], [13.329, 6.203, 1.453], [2.701, 9.82, 6.585], [5.579, 10.637, 9.047], [3.6, 3.253, 7.119], [2.883, 6.258, 1.878], [1.838, 0.208, 2.166], [8.135, 12.383, 3.409], [12.846, 5.331, 12.041], [9.903, 3.348, 10.763], [5.77, 11.288, 5.681], [12.825, 13.238, 3.82], [4.335, 4.939, 4.055], [0.184, 10.4, 9.12], [4.189, 11.728, 1.496], [10.764, 11.177, 12.235], [10.067, 0.968, 2.783], [12.063, 8.578, 12.989], [3.754, 1.86, 10.295], [11.976, 0.276, 10.092], [3.009, 8.395, 10.007], [5.037, 9.751, 12.382], [9.144, 4.802, 7.228], [6.596, 2.646, 12.047], [8.094, 3.555, 4.184], [12.892, 2.615, 2.657], [0.624, 2.329, 10.884], [8.623, 10.478, 7.414], [0.466, 8.078, 8.1], [7.953, 6.371, 12.545], [5.403, 4.871, 13.694]], "S": [[1.558, 11.425, 7.492], [7.39, 9.721, 5.689], [8.731, 2.183, 12.325], [13.188, 1.524, 4.558], [8.911, 7.024, 7.049], [4.89, 11.496, 10.947], [3.642, 9.778, 0.181], [3.817, 5.27, 6.199], [13.227, 13.775, 8.24], [1.895, 6.675, 9.236], [3.916, 10.394, 4.811], [0.89, 12.309, 3.278], [10.888, 12.181, 10.209], [10.198, 9.033, 11.845], [13.619, 4.291, 10.257], [8.073, 10.459, 2.285], [5.925, 3.629, 3.319], [11.938, 11.933, 5.382], [1.773, 9.984, 10.807], [4.307, 8.933, 8.101], [6.184, 4.848, 11.511], [1.408, 2.586, 6.847], [2.731, 13.239, 0.35], [13.061, 0.894, 11.921], [5.479, 2.65, 0.13], [10.765, 4.598, 12.464], [11.071, 4.223, 6.183], [4.837, 7.863, 11.163], [13.49, 7.453, 11.723], [3.458, 5.909, 13.581], [8.093, 0.359, 2.035], [4.774, 1.616, 6.342], [0.081, 4.613, 0.029], [10.789, 2.002, 9.247], [5.846, 1.164, 10.607], [13.017, 4.914, 3.389], [12.506, 6.698, 8.15], [10.812, 2.83, 1.854], [10.779, 9.882, 7.588], [9.096, 4.984, 9.505], [9.294, 12.475, 13.247], [5.906, 12.647, 0.108], [11.424, 13.166, 2.097], [9.91, 1.114, 5.018], [8.883, 12.681, 7.249], [7.387, 3.834, 6.45], [7.67, 9.893, 9.336], [7.08, 5.994, 0.757], [2.887, 0.142, 9.18], [9.01, 5.749, 3.48], [1.429, 8.105, 6.015], [5.417, 12.318, 7.631], [3.285, 1.212, 3.497], [3.766, 3.833, 9.259], [1.108, 7.656, 1.815], [2.533, 4.287, 2.82], [6.193, 12.982, 4.339], [4.467, 7.046, 3.207], [2.491, 2.349, 12.104], [11.464, 7.339, 0.965], [11.677, 7.73, 4.791], [7.202, 9.418, 12.874], [12.686, 10.698, 13.332], [0.434, 1.719, 1.181]]}}, "run_times": ["melt and quench on a learned NEP in LAMMPS, and an anneal on PET-MAD-S 1.6, 6 runs (100 atoms): 823 to 1,492 s each on 4 vCPUs (AMD EPYC).", "r²SCAN+rVV10 relaxation in VASP, 6 runs (100 atoms): 269 to 1,756 s each on 16 vCPUs (AMD EPYC).", "r²SCAN response to a field in VASP, 4 runs (100 atoms): 1,073 to 2,188 s each on 16 vCPUs (AMD EPYC).", "r²SCAN+rVV10 force constants in VASP, 4 runs (100 atoms): 443 to 595 s each on 16 vCPUs (AMD EPYC).", "r²SCAN+rVV10 elastic constants in VASP, 6 runs (100 atoms): 751 to 1,053 s each on 16 vCPUs (AMD EPYC).", "HSE06 levels in VASP, 4 runs (100 atoms): 135 to 181 s each on 16 vCPUs (AMD EPYC, Intel Xeon).", "r²SCAN optical spectrum in VASP, 4 runs (100 atoms): 428 to 821 s each on 16 vCPUs (AMD EPYC, Intel Xeon)."]}